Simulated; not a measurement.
{"formula": "Ag2ZnSiS4", "space_group": "Pc", "property": "piezoelectric response", "method": {"name": "r²SCAN, from the Berry phases and stresses of strained cells, the Born charges and the vibrations at Γ, at 0 K", "program": "dft", "known_error": "In our tests of r²SCAN on three crystals like wurtzite, d₃₃ was 2 to 20% from the measured one, and a soft crystal's coefficients, or those whose electrons' and atoms' parts largely cancel, can be much further off."}, "notes": ["The coefficients are the independent ones of one domain, in Voigt's notation, with x along a and y in the plane of a and b. e is for a held strain, and d for a free crystal.", "The remaining notes are on the crystal's structure and ground state.", "r²SCAN puts Cu's and Ag's filled d levels too high, so such a compound's gap is typically 0.6 to 1.1 eV too narrow, and can close."], "values": {"largest_longitudinal_e_C_per_m2": 0.33, "largest_longitudinal_d_pC_per_N": 5.8, "largest_shear_d_pC_per_N": 9.8, "size_of_hydrostatic_d_pC_per_N": 1.0, "largest_longitudinal_g_mV_m_per_N": 72.6, "largest_thickness_coupling_k2_percent": 1.2, "largest_shear_thickness_coupling_k2_percent": 3.0, "largest_clamped_film_e31f_C_per_m2": 0.34, "largest_harvesting_figure_GPa": 1.5, "e_C_per_m2": {"e11": -0.33, "e12": 0.2, "e13": 0.2, "e15": 0.0, "e24": -0.01, "e26": 0.17, "e31": 0.02, "e32": -0.02, "e33": 0.04, "e35": 0.17}, "d_pC_per_N": {"d11": -5.8, "d12": 3.5, "d13": 3.3, "d15": -0.2, "d24": -0.2, "d26": 9.8, "d31": 0.0, "d32": -0.6, "d33": 0.7, "d35": 8.3}, "elastic_constants_GPa": {"C11": 116, "C12": 49.8, "C13": 50.7, "C22": 89.2, "C23": 54.4, "C33": 92.5, "C44": 18.0, "C55": 20.9, "C66": 17.3, "C15": 1.2, "C25": 0.2, "C35": 1.7, "C46": -0.7}}, "structure": {"cell": {"a": 6.427, "b": 6.551, "c": 10.162, "beta": 128.79}, "sites": [["Ag", "2a", 0, 0.1533, 0], ["Ag", "2a", 0.2337, 0.3202, 0.7472], ["Zn", "2a", 0.7421, 0.3143, 0.2419], ["Si", "2a", 0.4978, 0.1838, 0.4949], ["S", "2a", 0.1528, 0.1996, 0.4813], ["S", "2a", 0.4096, 0.3156, 0.2731], ["S", "2a", 0.6123, 0.1267, 0.0072], ["S", "2a", 0.8165, 0.3403, 0.7187]], "relaxed_in": "r²SCAN", "starting_structure": "a calculated one from the Materials Project"}, "ground_state": {"method": "r²SCAN", "program": "dft", "energy_above_hull_meV_per_atom": 0, "magnetic_order": "none"}, "notes_on_the_results": {"notes": ["The longitudinal e is largest in size along a, at −0.33 C/m². Of that, +0.60 comes from the electrons with the atoms held, and −0.93 from the atoms' shifts.", "A plate's most nearly longitudinal thickness vibration has a coupling k² of up to 1.2%, with the plate's normal along a. Along it, the static permittivity with the cell held is 8.6, and the stiffness against stretching is 116 GPa. A shear thickness vibration's k² is up to 3.0%, with the normal along (x, y, z) = (0.84, 0.00, 0.54).", "In a film that its substrate holds in the plane, the transverse coefficient e₃₁,f, which is the charge on its faces for a stretch in the plane, is up to 0.34 C/m² in size, with the film's normal along a. The harvesting figure e₃₁,f²/ε is up to 1.5 GPa, with the normal along a, where the film's relative permittivity is 8.7.", "In size, the largest longitudinal d is 5.8 pC/N, along a. The largest voltage coefficient g of a plate with electrodes on its faces, which is d over the free crystal's permittivity, both along its normal, is 72.6 mV m/N, along a. The largest shear coefficient of any cut is 9.8 pC/N in size, with the field along b, and the shear in a plane that contains the field. The hydrostatic coefficient, which is the polarisation that an equal pressure on all sides gives, is 1.0 pC/N in size."]}, "run_times": {"this_property": ["r²SCAN DFPT Γ-point phonons, permittivity and Born charges with their ground state (16 atoms, 48 k-points, 384-point k-mesh for the field's response in a reduced basis): 14 min on 16 vCPUs (AMD EPYC).", "r²SCAN single point with Berry-phase polarisation, 5 runs (16 atoms, 4×4×4 k-mesh): 94 to 98 s each on 4 vCPUs (Intel Xeon), summing to 8.0 min.", "r²SCAN single point with Berry-phase polarisation, 4 runs (16 atoms, 4×4×4 k-mesh): 25 to 51 s each on 16 vCPUs, summing to 2.4 min.", "Together these used 4.8 vCPU-hours."]}}